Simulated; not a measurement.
{"formula": "La3Co4Si4", "space_group": "I-43m", "property": "magnetocrystalline anisotropy and orbital moments", "method": {"name": "r²SCAN with spin–orbit coupling, by second variation with a local stand-in for r²SCAN's exchange–correlation kernel in the spins' response", "program": "dft", "known_error": "We haven't tested its orbital moments against measurements."}, "notes": ["Orbital moments are means over a site's atoms, within atomic spheres, in second variation, and positive where parallel to the atom's spin.", "The finest k-mesh has 125 points, with 211 empty bands and a smearing of 0.1 eV.", "The remaining notes are on the crystal's structure and ground state.", "r²SCAN puts the magnetic metals Cr, Fe and Co too low in energy beside many of their compounds, so one that has been made can seem unstable, most of all where that element is among its competing phases.", "r²SCAN can give a metal moments that are too large, or that the real one lacks, and can choose the wrong order."], "caution": "The crystal's structure or ground state is in some doubt; see the notes after the results.", "structure": {"cell": {"a": 7.311}, "sites": [["La", "6b", 0, 0.5, 0.5], ["Co", "8c", 0.1308, 0.1308, 0.1308], ["Si", "8c", 0.3143, 0.3143, 0.3143]], "relaxed_in": "r²SCAN", "starting_structure": "a calculated one from the Alexandria database"}, "values": {"anisotropy_constant_MJ_per_m3": null, "orbital_moments_μB": {"spins along a": {"La": -0.002, "Co": 0.031}}}, "ground_state": {"method": "r²SCAN", "program": "dft", "energy_above_hull_meV_per_atom": 45, "magnetic_order": "antiferromagnetic"}, "notes_on_the_results": {"notes": ["In the calculated order, spins are parallel out to 2.70 Å, and opposed in all of the Co–Co pairs at 4.41 Å and in none at 5.73 Å. The real crystal's pattern can be another.", "Spin–orbit coupling is added to the collinear state by second variation. In r²SCAN the spin moments within atomic spheres are Co ±0.96 μB.", "The crystal and its order are cubic, so to second order in the coupling no direction is favoured. The fourth-order constant that is left isn't calculated. In a metal it is usually some hundredths of a MJ/m³, but can be much more where an atom has a large orbital moment.", "The remaining notes are on the crystal's structure and ground state.", "Learned potentials relaxed some other structures of this formula and put them higher, and DFT didn't calculate them, so one may still be lower."]}, "run_times": {"this_property": ["r²SCAN single point with force-theorem magnetic anisotropy (22 atoms, 5×5×5 k-mesh, spin-polarised): 80 s on 16 vCPUs (AMD EPYC)."]}}